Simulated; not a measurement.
{"material": "amorphous Sn₁₅Ge₁₂Se₇₃", "nominal_atomic_percent": {"Ge": 12.0, "Se": 73.0, "Sn": 15.0}, "how_its_cells_were_made": "A learned potential (a NEP) cooled 6 melts of about 100 atoms (starting temperature 1200 K) at 0.7 K/ps, under 0.3 GPa, and another, PET-MAD, annealed them. VASP, in r²SCAN+rVV10 without spin, then relaxed each glass's atoms and volume at 0 K. The melts were cooled under a load, which was chosen to bring six trial glasses near their measured densities. So fast a quench leaves more disorder than a real glass has, and the composition may really crystallise or unmix.", "cell": "Number 2 of 6. One cell's values scatter about the glass's.", "atoms_in_the_cell": {"Ge": 12, "Se": 73, "Sn": 15}, "structure": {"method": "A learned potential's quench, last relaxed in r²SCAN+rVV10 by our DFT code.", "cubic_cell_side_angstrom": 14.577, "positions_angstrom": {"Ge": [[2.73, 2.56, 5.18], [8.41, 13.5, 8.82], [5.93, 7.47, 8.07], [10.25, 2.68, 2.67], [1.9, 2.57, 12.2], [11.96, 5.77, 1.97], [6.3, 9.7, 0.78], [14.21, 9.79, 5.44], [7.58, 4.9, 9.85], [12.02, 10.78, 11.81], [6.18, 13.12, 13.7], [8.07, 0.33, 6.06]], "Se": [[12.84, 11.55, 13.9], [3.04, 3.08, 7.48], [3.04, 10.38, 10.75], [0.84, 1.12, 5.12], [10.07, 9.5, 12.3], [8.38, 8.72, 0.54], [6.18, 8.38, 10.28], [3.65, 3.23, 10.79], [10.99, 4.61, 3.84], [11.84, 11.2, 8.43], [11.75, 12.63, 10.34], [3.69, 11.98, 9.19], [8.49, 12.62, 13.86], [14.39, 4.43, 4.12], [11.33, 2.67, 0.53], [1.14, 0.39, 11.78], [3.31, 0.85, 8.22], [10.91, 4.92, 0.02], [4.58, 1.27, 4.4], [9.4, 4.44, 11.31], [13.94, 12.04, 4.66], [5.54, 5.43, 4.93], [13.61, 9.3, 10.87], [9.28, 14.56, 0.31], [8.58, 9.34, 6.51], [6.78, 3.13, 13.2], [11.91, 7.09, 5.61], [2.0, 11.63, 12.47], [5.31, 14.05, 11.63], [0.32, 1.46, 2.87], [0.51, 4.66, 12.51], [6.19, 6.26, 11.33], [0.44, 8.08, 0.13], [3.4, 12.51, 5.46], [7.95, 2.89, 2.09], [1.62, 14.3, 1.86], [3.75, 6.46, 8.04], [13.28, 6.19, 7.28], [2.35, 2.39, 14.5], [14.14, 2.76, 8.98], [14.26, 5.17, 1.85], [7.19, 6.61, 3.74], [11.68, 5.61, 8.88], [2.41, 10.79, 1.86], [2.69, 5.47, 13.79], [0.47, 8.23, 3.98], [10.63, 11.46, 2.65], [9.14, 0.41, 10.77], [11.47, 8.05, 1.78], [2.14, 4.77, 4.4], [6.26, 10.83, 2.88], [7.29, 13.74, 4.17], [4.78, 4.07, 1.89], [4.64, 7.94, 1.05], [3.53, 8.5, 5.45], [0.75, 9.59, 7.52], [9.99, 13.9, 7.12], [11.84, 9.41, 5.85], [3.08, 7.38, 12.54], [7.89, 6.08, 7.85], [0.68, 5.85, 10.57], [5.95, 9.11, 6.38], [6.56, 2.91, 9.09], [7.97, 11.56, 10.02], [12.82, 2.18, 10.85], [6.46, 14.27, 7.76], [10.06, 8.12, 10.39], [10.63, 3.81, 7.67], [11.07, 0.78, 3.82], [14.4, 13.39, 7.88], [5.34, 10.89, 13.52], [8.25, 2.64, 5.92], [5.35, 14.34, 0.99]], "Sn": [[9.45, 13.66, 2.74], [13.8, 9.6, 1.98], [10.47, 2.57, 9.89], [9.56, 10.01, 8.69], [6.78, 5.94, 1.16], [1.84, 11.88, 7.4], [4.09, 9.37, 3.2], [4.95, 2.19, 0.18], [0.97, 0.61, 9.22], [6.36, 3.12, 4.13], [3.43, 5.79, 10.5], [9.13, 9.27, 3.17], [0.13, 9.94, 13.07], [6.78, 1.52, 11.24], [1.66, 12.47, 3.61]]}}, "density": {"method": "The volume that VASP's r²SCAN+rVV10 gave after the learned potential's quench.", "known_error": "It was about 4% under the measured density in 32 chalcogenide glasses and films.", "g_per_cm3": 4.51}, "thermal_conductivity": {"method": "Calculated by the harmonic theory of Allen and Feldman, in r²SCAN+rVV10 without spin, by our plane-wave PAW DFT code. That relaxed the cell's atoms again at its volume, to 0.003 eV/Å, and found its force constants by perturbation theory, at 300 eV and Γ. They were interpolated to 4×4×4 wavevectors, with the long-ranged forces of the Born charges. A mode's diffusivity sums its couplings to the others by the heat flux, and we gave that sum's delta function a Gaussian's standard deviation of 0.36 meV, which is four spacings of the lower half of the modes. The modes have Bose–Einstein statistics, and the structure is frozen at every temperature. Anharmonicity, the long free paths of sound waves, any electrons' heat and a film's interfaces are left out.", "known_error": "It usually reads low, and it failed its check on changes. For about 35 chalcogenide glasses and films at room temperature, it gave a median of about 0.75 of the measured value, and 0.6 to 1.15 for eight in ten. Most bulk selenides read about 0.7, as did Ge₂Sb₂Te₅, the best-measured film, while one laboratory's films and two Te-rich glasses mostly read high. It followed the changes among bulk Ge–Ga–Se glasses, but among like tellurides it did worse than assuming none. Other temperatures are unchecked, and many such glasses soften or crystallise below 600 K.", "at_300_k_w_per_m_k": 0.134, "along_x_y_and_z_at_300_k_w_per_m_k": [0.122, 0.148, 0.132], "by_temperature_w_per_m_k": {"100 K": 0.123, "150 K": 0.129, "200 K": 0.132, "250 K": 0.133, "300 K": 0.134, "400 K": 0.135, "500 K": 0.135, "600 K": 0.135}}, "dielectric_response": {"method": "Perturbation theory in r²SCAN+rVV10 by our DFT code, on one shifted k-point, with the ions' part from the harmonic modes at Γ. One soft mode can dominate that part in a cell.", "known_error": "These weren't checked against measurements, and defect levels in a quenched cell's gap can inflate them. In 99 chalcogenide cells the electronic constant was a median 6% above that of a method in VASP, and the static one 9%. In this cell, the program warned that the k-points may be too few for this response.", "electronic_dielectric_constant": 7.57, "static_dielectric_constant": 13.3, "mean_born_charges_e": {"Ge": 2.45, "Se": -1.0, "Sn": 2.89}}, "run_times": ["r²SCAN+rVV10 relaxation, perturbation theory with a field and Allen–Feldman sums in our DFT code (100 atoms): 1,117 s on 16 vCPUs (AMD EPYC)."]}